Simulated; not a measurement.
{"formula": "ThPt2Ge2", "space_group": "P4/nmm", "property": "phonon-limited electrical resistivity", "method": {"name": "An attempt at harmonic phonons and their coupling to the electrons by linear response in PBEsol, with spin–orbit coupling", "program": "dft", "known_error": "In our tests on 16 heavy metals it gave 0.6 to 1.3 times the measured resistivities, and typically 0.85 times."}, "notes": ["The second relaxation has no spin–orbit coupling.", "It's in PBEsol since we don't run r²SCAN's linear response with spin–orbit coupling."], "values": {"resistivity_300K_microohm_cm": null}, "structure": {"origin_choice": 2, "cell": {"a": 4.38, "c": 9.932}, "sites": [["Th", "2c", 0.25, 0.25, 0.2457], ["Pt", "2a", 0.75, 0.25, 0], ["Pt", "2c", 0.25, 0.25, 0.6213], ["Ge", "2b", 0.75, 0.25, 0.5], ["Ge", "2c", 0.25, 0.25, 0.8684]], "relaxed_in": "r²SCAN", "starting_structure": "a calculated one from the Materials Project"}, "ground_state": {"method": "r²SCAN", "program": "dft", "energy_above_hull_meV_per_atom": 0, "magnetic_order": "none"}, "notes_on_the_results": {"notes": ["No value is given. In PBEsol it has an imaginary harmonic phonon, of 4.8i meV at q = (0.5, 0, 0) in the reciprocal axes of the cell that is given. The crystal may distort, or be held by its atoms' own motion, or the functional may be wrong. A mode this small can also come from too few k-points. Over the two modes of that frequency, Pt has 64% of the atoms' mean square displacement and Ge 35%. That displacement is 100% in the plane of a and b. Of the mean square motion between Pt and its nearest neighbours (Ge), 3% is along the bonds and the rest across them. For the linear response, the crystal was first relaxed again in PBEsol, where its volume is 2.0% smaller."]}, "run_times": {"this_property": ["PBEsol single point, 2 runs (10 atoms): 11 s (64 k-points) and 19 s (486 k-points) on 4 vCPUs (Intel Xeon).", "PBEsol relaxation (10 atoms, 196 k-points, 6 steps): 28 s on 4 vCPUs (Intel Xeon).", "PBEsol+SOC DFPT electron–phonon coupling with its ground state, Boltzmann resistivity and Eliashberg equations, stopped early after an imaginary phonon (10 atoms, 216 k-points, 8-point q-mesh): 29 min on 60 vCPUs (Intel Xeon).", "Together these used 29 vCPU-hours."]}}